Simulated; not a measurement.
{"formula": "CuBSeS", "space_group": "Cc", "property": "doping limits", "method": {"name": "r²SCAN supercells of the charged native defects, at one k-point, corrected for their size, and set against HSE06's band edges", "program": "VASP 6.6.1, with our DFT code for the band edges and the permittivity, and pydefect 0.10.1 for the correction", "known_error": "Where two crystals' limits differed by 0.75 eV or more, the one with the lower value had reached the higher measured carrier density in 26 of 26 p-type pairs, mostly against three oxides, and 36 of 47 n-type ones, and in wide gaps the limits can be too hopeful by 0.7 eV or more."}, "notes": ["The limits are from vacancies of Cu, B, Se and S; interstitial Cu, B, Se and S; the antisites S on Cu, S on B, Se on Cu, Se on B, Cu on S, Cu on Se, B on S, B on Se and B on Cu. Net charges are in brackets, with any spin. With its electrons paired, each is taken at its usual charges, or, if it has none, at growing charges of both signs, up to one that is too great for it, and beyond 4 only as far as its ions' full charges lead. Unpaired electrons are tried where one of those states has a level for them. A listed state needn't be the defect's stable one anywhere in the gap, and at a high charge may include carriers that the host traps beside it. The supercell has 64 atoms, and its images lie 10.3 Å apart. There, at one mean-value k-point, away from Γ, VASP relaxed 84 defect structures with PBEsol, and then, with r²SCAN, each defect's best at each charge that it held. A relaxation stops, often at its first step in the second functional, once it is predicted to gain under 4 meV more in the first or 8 meV in the second, and that gain is counted. One that runs out of steps may have up to 50 meV left. The size correction (after Kumagai and Oba) uses a static permittivity of 9.3 to 9.8 by axis.", "A limit is the Fermi level at which the first of these native defects costs nothing, and says nothing of whether a dopant dissolves or is shallow.", "The remaining notes are on the crystal's structure and ground state.", "r²SCAN puts Cu's and Ag's filled d levels too high, so such a compound's gap is typically 0.6 to 1.1 eV too narrow, and can close."], "structure": {"cell": {"a": 7.272, "b": 7.272, "c": 5.846, "beta": 127.08}, "sites": [["Cu", "4a", 0, 0.137, 0], ["B", "4a", 0.0228, 0.385, 0.5011], ["Se", "4a", 0.165, 0.1479, 0.7502], ["S", "4a", 0.1161, 0.4019, 0.2516]], "relaxed_in": "r²SCAN", "starting_structure": "a calculated one from the Open Quantum Materials Database"}, "values": {"host_band_gap_eV": 2.37, "p_type_limit_above_valence_band_eV": -0.9, "n_type_limit_below_conduction_band_eV": 1.72, "growth_for_these_limits": "the best for each doping"}, "ground_state": {"method": "r²SCAN", "program": "our DFT code", "energy_above_hull_meV_per_atom": 35, "magnetic_order": "none"}, "notes_on_the_results": {"notes": ["Aligned by the mean electrostatic potential, HSE06's valence-band top lies 0.62 eV below r²SCAN's, and its conduction-band bottom 0.09 eV above r²SCAN's, whose gap is 1.66 eV with the supercell's settings. The chemical potentials are bounded by the crystal's competing phases, calculated in our DFT code with r²SCAN at 0 K. Any lower form of its own formula is ignored. These energies put the crystal 35 meV per atom above its competing phases of other formulas, so it is taken as level with them, which narrows the chemical potentials' range or fixes them.", "p-type limit: −0.90 eV, counted from the valence-band top into the gap, and so inside the band. Only with the Fermi level there would the Se vacancy (2+) cost nothing. This is with chemical potentials, counted from the elements at 0 K, of −0.24 eV for Cu, −0.38 eV for B, −0.17 eV for Se and −0.58 eV for S, in equilibrium with solid BS from our own calculations, solid CuBS₂ from the Materials Project, solid Cu₃BSe₄ from Alexandria and solid B₂S₃ from our own calculations. The limit depends on how stable solid BS, solid Cu₃BSe₄ and solid B₂S₃ really are, for which only a predicted structure was used.", "In that growth, with the Fermi level at the valence-band top, the formation energies, in the order in which the donors would pin it, are 1.81 eV for the Se vacancy (2+), 1.96 eV for B on Cu (2+), 2.00 eV for the S vacancy (2+), 4.88 eV for interstitial B (3+), 3.78 eV for interstitial B (2+, spin 1/2), 1.90 eV for interstitial Cu (+), 2.38 eV for Cu on Se (+), 2.52 eV for Cu on S (+), 2.62 eV for the Se vacancy (+, spin 1/2), 2.71 eV for Se on B (+), 2.94 eV for B on Cu (+, spin 1/2), 2.97 eV for Se on Cu (+), 3.01 eV for the S vacancy (+, spin 1/2), 3.23 eV for S on B (+), 3.24 eV for interstitial B (+), 3.24 eV for S on Cu (+), 3.79 eV for B on Se (+) and 3.83 eV for B on S (+). Where a defect costs more at a greater charge, by these energies it never takes that charge with the Fermi level in the gap. Around the Se vacancy (2+), its 2 nearest B (at first 2.09 Å away) move about 0.6 Å outwards, and its 2 nearest Cu (at first 2.39 Å away) move about 0.35 Å outwards.", "n-type limit: 1.72 eV, counted from the conduction-band bottom into the gap. With the Fermi level there, the Cu vacancy (−) costs nothing. This is with chemical potentials, counted from the elements at 0 K, of −0.17 eV for Cu, −0.30 eV for B, −0.25 eV for Se and −0.66 eV for S, in equilibrium with solid BS from our own calculations, solid CuBS₂ from the Materials Project, solid Cu₃BSe₄ from Alexandria and solid CuB₄S₂ from our own calculations. The limit depends on how stable solid BS and solid CuB₄S₂ really are, for which only a predicted structure was used.", "In that growth, with the Fermi level at the conduction-band bottom, the formation energies, in the order in which the acceptors would pin it, are −1.72 eV for the Cu vacancy (−), −2.74 eV for the B vacancy (3−), −1.26 eV for the B vacancy (2−, spin 1/2), 0.26 eV for B on Se (3−), 0.58 eV for the Se vacancy (2−), 0.98 eV for B on S (3−), 0.66 eV for B on Se (2−, spin 1/2), 0.74 eV for the S vacancy (2−), 0.88 eV for B on S (2−, spin 1/2), 3.34 eV for Cu on Se (3−), 1.15 eV for B on Se (−), 1.16 eV for B on S (−), 1.17 eV for the Se vacancy (−, spin 1/2), 2.40 eV for Cu on Se (2−, spin 1/2), 3.67 eV for Cu on S (3−), 2.72 eV for Cu on S (2−, spin 1/2), 1.40 eV for the S vacancy (−, spin 1/2), 3.63 eV for interstitial S (2−), 1.85 eV for Cu on Se (−), 2.05 eV for Cu on S (−), 4.54 eV for interstitial Se (2−), 4.38 eV for interstitial S (−, spin 1/2) and 4.92 eV for interstitial Se (−, spin 1/2). Where a defect costs more at a greater charge, by these energies it never takes that charge with the Fermi level in the gap. Around the Cu vacancy (−), its 2 nearest S (at first 2.26 Å away) move about 0.05 Å inwards, and its 2 nearest Se (at first 2.39 Å away) move about 0.1 Å inwards.", "S on Cu (3+), S on Cu (2+), S on B (3+), S on B (2+), Se on Cu (3+), Se on Cu (2+), Se on B (3+), Se on B (2+), Cu on S (3+), Cu on S (2+), Cu on Se (3+), Cu on Se (2+), B on S (3+), B on S (2+), B on Se (3+) and B on Se (2+) are left out, since each doesn't hold that charge here, and takes electrons from the valence band or from distant atoms. Whether a defect holds a charge was tested only in PBEsol or r²SCAN, so a state that is left out might be held with the Fermi level between r²SCAN's band edge and HSE06's. The p-type limit lies beyond r²SCAN's own band edge, so such a state could pin the Fermi level sooner. A hole or an electron in a wide orbital that is made of a band's own states is taken to move with that band's edge from r²SCAN to HSE06. The formation energies above include that change, which is 1.25 eV for interstitial B (3+), 0.62 eV for interstitial B (2+, spin 1/2), 1.25 eV for B on S (+), 1.25 eV for B on Se (+), 0.62 eV for the B vacancy (2−, spin 1/2), 0.18 eV for Cu on S (3−), 0.09 eV for Cu on S (2−, spin 1/2), 0.18 eV for Cu on Se (3−) and 0.09 eV for Cu on Se (2−, spin 1/2). Far inside a band, a charge state that wasn't calculated can form first. So may one that the defect doesn't hold at the band's edge. Such a limit can therefore be too hopeful, by up to about 1 eV."]}, "run_times": {"this_property": ["Our DFT code, r²SCAN single point (8 atoms, 75 k-points): 12 s on 4 vCPUs (AMD EPYC).", "Our DFT code, HSE06 single point with band energies (8 atoms, 75 k-points, bands at 2 k-points): 49 s on 16 vCPUs (AMD EPYC).", "Our DFT code, r²SCAN single point with band energies (8 atoms, 150 k-points, bands at 4 k-points): 15 s on 4 vCPUs (AMD EPYC).", "Our DFT code, r²SCAN DFPT Γ-point phonons, permittivity and Born charges with their ground state (8 atoms, 120 k-points, further k-points of its own for the field's response): 44 s on 16 vCPUs (AMD EPYC).", "pydefect, finite-size charge corrections, 125 runs: 2 to 3 s each on 4 vCPUs, summing to 4.4 min.", "Its runs, timed or not, include those on the perfect crystal, and any on an element, but not those behind its hull of competing phases."]}}